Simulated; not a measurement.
{"formula": "ZnSiF6", "space_group": "R-3", "property": "phonon spectrum", "method": {"name": "harmonic phonons by finite displacements in r²SCAN", "program": "The DFT code for the forces and phonopy 4.13 for the interpolation, with our own scripts for the force constants and sums", "known_error": "In our tests of r²SCAN on insulators without moments, the highest optical frequency at Γ, without any longitudinal shift, was typically 1.3% from the measured one (91 crystals) and the entropy at 298 K 1.2% (62), with nine in ten within about 6 and 4%, but one soft polar mode was 30% too low."}, "notes": ["The force constants are from frozen waves at 8 distinct wavevectors, on a superlattice that is at least 14 Å across.", "The LO–TO splitting is from Born charges and ε∞ found by perturbation theory with r²SCAN.", "The optical frequencies at Γ are without the shift of the longitudinal modes.", "The sums over the modes are given whether or not the crystal survives to each temperature, and leave out anharmonicity and thermal expansion.", "An instability between the calculated wavevectors could be missed, as could a weak one to a uniform strain.", "The Debye temperature is that of a Debye spectrum with the same mean frequency, and can lie far from the usual one, which rests on the sound waves.", "The dispersion's lines are in the reciprocal axes of the conventional cell, and run from Γ up to the wave that doubles the primitive cell. A point with * is interpolated, which is least sure for the lowest branches, and can make a real mode imaginary. At ζ = 0 the longitudinal modes have their shift for that direction.", "Wavevectors q are in the reciprocal axes of the conventional cell.", "The remaining notes are on the crystal's structure and ground state.", "The gap of a halide in r²SCAN is typically 25 to 35% too narrow, by our tests."], "values": {"has_imaginary_modes": false, "highest_frequency_cm-1": 851, "optical_frequencies_at_gamma_cm-1": [131, 131, 185, 193, 193, 202, 266, 266, 315, 394, 407, 407, 468, 468, 479, 497, 497, 701, 701, 707, 708], "highest_longitudinal_frequency_at_gamma_cm-1": 850, "frequencies_at_zone_boundary_cm-1": {"q = (0, 1/2, 1)": [79, 82, 117, 131, 141, 171, 193, 199, 215, 276, 289, 317, 369, 386, 409, 468, 485, 503, 516, 591, 686, 714, 716, 746], "q = (1/2, 0, 1/2)": [95, 110, 116, 125, 136, 189, 198, 200, 261, 262, 280, 299, 378, 400, 414, 466, 488, 506, 507, 511, 684, 690, 698, 830], "q = (0, 0, 3/2)": [109, 109, 123, 123, 132, 190, 196, 196, 262, 273, 273, 316, 394, 398, 398, 482, 482, 489, 509, 509, 683, 683, 698, 851]}, "dispersion_cm-1": {"(ζ, 0, 0)": {"ζ = 0": [0, 0, 0, 131, 131, 185, 193, 202, 235, 266, 285, 315, 394, 407, 407, 468, 468, 479, 497, 513, 701, 707, 708, 836], "ζ = 3/8*": [75, 98, 109, 124, 132, 185, 198, 202, 245, 266, 277, 307, 382, 398, 411, 466, 486, 493, 512, 518, 692, 693, 707, 818], "ζ = 3/4": [77, 104, 118, 127, 143, 179, 196, 201, 247, 269, 279, 310, 383, 398, 404, 479, 487, 502, 507, 512, 686, 696, 719, 811], "ζ = 9/8*": [76, 95, 119, 131, 133, 183, 195, 198, 251, 270, 276, 319, 389, 399, 402, 481, 484, 489, 499, 518, 691, 695, 701, 834], "ζ = 3/2": [79, 82, 117, 131, 141, 171, 193, 199, 215, 276, 289, 317, 369, 386, 409, 468, 485, 503, 516, 591, 686, 714, 716, 746]}, "(ζ, ζ, 0)": {"ζ = 0": [0, 0, 0, 131, 131, 185, 193, 202, 235, 266, 285, 315, 394, 407, 407, 468, 468, 479, 497, 513, 701, 707, 708, 836], "ζ = 1/6*": [59, 82, 95, 121, 131, 189, 193, 203, 245, 269, 276, 306, 386, 404, 408, 468, 472, 497, 507, 512, 689, 699, 713, 822], "ζ = 1/4": [80, 102, 113, 131, 137, 182, 195, 202, 246, 269, 275, 305, 379, 402, 405, 468, 482, 506, 511, 522, 686, 694, 720, 804], "ζ = 1/3*": [95, 101, 111, 142, 142, 168, 195, 204, 234, 274, 280, 306, 375, 395, 405, 474, 491, 498, 512, 546, 689, 696, 730, 776], "ζ = 1/2": [79, 82, 117, 131, 141, 171, 193, 199, 215, 276, 289, 317, 369, 386, 409, 468, 485, 503, 516, 591, 686, 714, 716, 746]}, "(0, 0, ζ)": {"ζ = 0": [0, 0, 0, 131, 131, 193, 193, 202, 238, 266, 266, 341, 394, 407, 407, 468, 468, 485, 497, 497, 701, 701, 708, 850], "ζ = 3/8*": [34, 34, 56, 131, 131, 194, 194, 196, 244, 267, 267, 337, 395, 406, 406, 470, 470, 485, 498, 498, 698, 698, 706, 850], "ζ = 3/4*": [67, 67, 100, 131, 131, 188, 196, 196, 253, 270, 270, 329, 395, 403, 403, 477, 477, 487, 500, 500, 693, 693, 703, 850], "ζ = 9/8*": [94, 94, 125, 128, 128, 188, 196, 196, 260, 272, 272, 320, 394, 400, 400, 481, 481, 488, 506, 506, 686, 686, 700, 851], "ζ = 3/2": [109, 109, 123, 123, 132, 190, 196, 196, 262, 273, 273, 316, 394, 398, 398, 482, 482, 489, 509, 509, 683, 683, 698, 851]}}, "density_of_states": {"bin_width_cm-1": 50, "percent_of_modes": [0, 6, 13, 10, 7, 9, 4, 7, 5, 11, 9, 1, 0, 6, 6, 2, 2, 0]}, "mean_frequency_cm-1": 367, "mean_frequency_by_element_cm-1": {"Zn": 186, "Si": 565, "F": 364}, "debye_temperature_of_the_mean_frequency_K": 704, "widest_gap_cm-1": 92, "branch_groups": [{"branches": 11, "range_cm-1": [0, 289], "kinetic_energy_percent": {"F": 70, "Zn": 25}}, {"branches": 1, "range_cm-1": [299, 341], "kinetic_energy_percent": {"F": 92}}, {"branches": 3, "range_cm-1": [369, 414], "kinetic_energy_percent": {"F": 99}}, {"branches": 5, "range_cm-1": [465, 591], "kinetic_energy_percent": {"F": 84, "Si": 14}}, {"branches": 4, "range_cm-1": [683, 851], "kinetic_energy_percent": {"F": 57, "Si": 43}}], "zero_point_energy_meV_per_atom": 68.3, "vibrational_free_energy_meV_per_atom": {"50 K": 68, "100 K": 67, "200 K": 57, "298 K": 41, "600 K": -45, "1000 K": -213}, "vibrational_entropy_J_per_K_mol_atoms": {"50 K": 1.2, "100 K": 4.8, "200 K": 12.6, "298 K": 19.4, "600 K": 34.2, "1000 K": 46.3}, "isochoric_heat_capacity_J_per_K_mol_atoms": {"50 K": 2.9, "100 K": 7.8, "200 K": 14.9, "298 K": 18.8, "600 K": 23.0, "1000 K": 24.2}, "isochoric_specific_heat_at_298_K_J_per_g_K": 0.725, "mean_on_site_force_constant_N_per_m": {"Zn": 169, "Si": 617, "F": 190}, "rms_displacement_along_one_axis_at_298_K_Å": {"Zn": 0.087, "Si": 0.077, "F": 0.105}, "rms_displacement_along_one_axis_at_0_K_Å": {"Zn": 0.042, "Si": 0.042, "F": 0.06}, "rms_displacement_by_axis_at_298_K_Å": {"Zn": {"c": 0.085, "perpendicular to c": 0.088}, "Si": {"c": 0.073, "perpendicular to c": 0.078}, "F": {"c": 0.105, "perpendicular to c": 0.104}}}, "structure": {"cell": {"a": 4.873, "c": 12.89}, "sites": [["Zn", "3a", 0, 0, 0], ["Si", "3b", 0, 0, 0.5], ["F", "18f", 0.0342, 0.4015, 0.2424]], "relaxed_in": "r²SCAN", "starting_structure": "a calculated one, made by putting other elements into a structure from the Materials Project or the Crystallography Open Database and relaxing it with the learned potential PET-OMat"}, "ground_state": {"method": "r²SCAN", "program": "dft", "energy_above_hull_meV_per_atom": 0, "magnetic_order": "none"}, "notes_on_the_results": {"notes": ["The zone's boundary is listed only where a wave doubles the cell. The softest mode there has 45% of its kinetic energy on F, 41% on Zn and 14% on Si, and moves the atoms mostly perpendicular to c. Zn moves furthest."]}, "run_times": {"this_property": ["r²SCAN single point, 43 runs: from 5 s (8 atoms, 128 k-points) to 20 s (16 atoms, 64 k-points) on 4 vCPUs (AMD EPYC), summing to 10 min.", "r²SCAN single point, 48 runs (32 atoms, 32 k-points): 7 to 17 s each on 16 vCPUs (AMD EPYC), summing to 8.6 min.", "r²SCAN DFPT permittivity and Born charges with their ground state (8 atoms, 100 k-points, further k-points of its own for the field's response): 10 s on 4 vCPUs (AMD EPYC).", "phonopy, phonon spectrum and thermal properties from given force constants (8 atoms): 5 s on 4 vCPUs (Intel Xeon).", "phonopy, phonon density of states from given force constants (8 atoms): 3 s on 4 vCPUs (Intel Xeon).", "phonopy, phonon dispersion from given force constants (8 atoms): 2 s on 4 vCPUs (Intel Xeon).", "Together these used 3.0 vCPU-hours."]}}